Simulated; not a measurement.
{"formula": "Nb4In2CN", "space_group": "P-3m1", "property": "relaxed structure and formation energy", "method": {"name": "r²SCAN", "program": "dft", "known_error": "On alloys and other crystals with few anions or none in our tests, it missed measured formation enthalpies by 0.05 eV per atom and volumes by 1.5% on average. Its competing phases and elements may have used any of our builds. Put on one zero, their energies agreed within 0.13 meV per atom in nine of ten, but about one magnetic run in fifty ended in another state."}, "notes": ["A learned potential took the relaxation's first steps, and DFT finished it. No distortion of lower symmetry was looked for, except any that an order of spins or orbitals brings, so the crystal may be unstable against one.", "The hull is built from a list of measured and predicted phases of these elements, in the same method. Most of those were relaxed by a learned potential and then loosely by DFT, which in a few left the potential's cell as it was.", "In our tests the cohesive energies of 22 transition metals missed by 0.4 eV per atom on average, and a compound carries its elements' errors in proportion.", "The states at the Fermi level are averaged over about 0.1 eV.", "A label such as Nb1 counts that element's sites, in the structure's order.", "Our list of phases has no other structure of this formula, so none was compared."], "structure": {"cell": {"a": 3.182, "c": 14.323}, "sites": [["Nb", "2d", "1/3", "2/3", 0.0832], ["Nb", "2d", "1/3", "2/3", 0.4197], ["In", "2d", "1/3", "2/3", 0.7484], ["C", "1a", 0, 0, 0], ["N", "1b", 0, 0, 0.5]], "relaxed_in": "r²SCAN", "before_relaxation": {"source": "a calculated one from the Open Quantum Materials Database", "space_group": "P-3m1", "cell": {"a": 3.197, "c": 14.398}, "sites": [["Nb", "2d", "1/3", "2/3", 0.083], ["Nb", "2d", "1/3", "2/3", 0.419], ["In", "2d", "1/3", "2/3", 0.7489], ["C", "1a", 0, 0, 0], ["N", "1b", 0, 0, 0.5]]}}, "values": {"formation_energy_eV_per_atom": -0.596, "energy_above_hull_meV_per_atom": 61, "cohesive_energy_eV_per_atom": 5.96, "band_gap_eV": 0.0, "states_at_fermi_level_per_eV_per_atom": 0.51, "unenhanced_sommerfeld_coefficient_mJ_per_K2_per_mol_of_atoms": 1.21, "density_g_per_cm3": 8.3, "volume_Å3_per_atom": 15.7, "magnetic_order": "none", "dimensions_of_bonding": 3, "is_polar": false, "nearest_neighbours_Å": {"Nb–N": 2.17, "Nb–C": 2.19, "Nb–In": 3.03}, "neighbours": {"Nb1": "3 C at 2.19 Å, 9 Nb (3 at 3.01 and 6 at 3.18 Å) and 3 In at 3.03 Å", "Nb2": "3 N at 2.17 Å, 9 Nb (3 at 2.94 and 6 at 3.18 Å) and 3 In at 3.03 Å", "In": "6 Nb at 3.03 Å and 6 In at 3.18 Å [anticuboctahedron]", "C": "6 Nb at 2.19 Å [CNb₆ octahedron, angles 87 to 93°]", "N": "6 Nb at 2.17 Å [NNb₆ octahedron, angles 86 to 94°]"}, "lowest_mixture_of_other_formulas": [{"formula": "Nb2InC", "space_group": "P6_3/mmc", "share_of_atoms": 0.5, "formation_energy_eV_per_atom": -0.525, "structure_is_from": "the Materials Project"}, {"formula": "Nb2N", "space_group": "P-31m", "share_of_atoms": 0.375, "formation_energy_eV_per_atom": -1.052, "structure_is_from": "the Materials Project"}, {"formula": "In", "share_of_atoms": 0.125}], "energy_above_that_mixture_meV_per_atom": 61}, "notes_on_the_results": {"notes": ["Through its 3 C, Nb1 shares edges with 3 Nb, and corners with 9 Nb (Nb–C–Nb 93 to 180°). Through its 3 N, Nb2 shares edges with 3 Nb, and corners with 9 Nb (Nb–N–Nb 94 to 180°). That count leaves out In.", "The formation energy is relative to bcc Nb, tetragonal In, graphite and N₂ molecules.", "No lower state came from starting with parallel spins."]}, "run_times": {"relaxation_and_ground_state": ["The learned potential PET-MAD, first guess at the structure, which DFT may not use (8 atoms): 12 s on 4 vCPUs (AMD EPYC).", "r²SCAN single point, 5 runs (8 atoms): from 7 s (288 k-points, light settings) to 14 s (882 k-points) on 4 vCPUs (AMD EPYC), summing to 52 s.", "r²SCAN relaxation (8 atoms, 288 k-points, 6 steps): 15 s on 4 vCPUs (AMD EPYC).", "r²SCAN relaxation (8 atoms, 882 k-points, 5 steps): 16 s on 16 vCPUs (AMD EPYC).", "r²SCAN single point with band energies (8 atoms, 432 k-points, bands at 192 k-points): 7 s on 16 vCPUs (AMD EPYC).", "Together these used 11 vCPU-minutes."]}}